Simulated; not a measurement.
{"formula": "HfSe", "space_group": "P-6m2", "property": "orbital make-up of the electronic states", "method": {"name": "r²SCAN, with Löwdin's projections of the states", "program": "our DFT code", "known_error": "In our tests on 61 crystals, our DFT code and VASP agreed within 0.05 eV on a centre and 1 point on a share nine times in ten, but another choice of orbitals often changes a share by 10 to 60% of itself, and typically moves a centre by 0.1 eV, or by 0.3 for an early metal's d and 0.7 for a metal's p."}, "notes": ["Our DFT code projects the states on free atoms' orbitals, made orthogonal by Löwdin's method, and our own script averages over energy, so counts and shares are approximate.", "A shell's centre is the mean energy of the middle 80% of its filled states, over all its element's atoms, and its marks are the means around their 10% and 90% points. Its count includes its share of the bonds, so a formally empty shell has one too.", "Energies are from the Fermi level, and states are counted down to −17 eV. A shell may have gaps between its marks, so its centre is a mean and needn't be a level. Weight in a distant band can pull a mark far out, and the centre too.", "Densities of states are of both spins, and are converged to about 5%, except beside narrow peaks and in dips. Those at the Fermi level are averaged over about 0.1 eV, so beside a steep edge they take in its tail.", "The rest of the states lies in shells that aren't named, such as most elements' outer s, or in no orbital, as between the atoms. Most metals' empty p shells aren't projected on, so their neighbours' counts and shares take in part of that weight.", "These states are calculated without spin–orbit coupling, which would split Hf 5d and Se 4p."], "structure": {"cell": {"a": 3.515, "c": 3.613}, "sites": [["Hf", "1a", 0, 0, 0], ["Se", "1d", "1/3", "2/3", 0.5]], "relaxed_in": "r²SCAN", "starting_structure": "a calculated one from the Alexandria database"}, "values": {"filled_shells": {"Hf 5d": {"electrons_per_atom": 3.2, "centre_eV": -3.49, "lower_mark_eV": null, "upper_mark_eV": -1.0}, "Se 4p": {"electrons_per_atom": 4.4, "centre_eV": -5.67, "lower_mark_eV": -7.5, "upper_mark_eV": -3.9}}, "states_at_the_fermi_level_per_eV_per_atom": 0.063, "mean_states_per_eV_per_atom_in_ranges_from_the_fermi_level": {"−1.5 to 0 eV": 0.43, "−0.3 to 0 eV": 0.055, "0 to 0.3 eV": null, "0 to 1.5 eV": 0.5}, "shares_at_the_fermi_level_percent": {"Hf 5d": 96, "Se 4p": 1, "the rest": 3}, "states_at_the_fermi_level_per_eV_per_atom_of_its_element": {"Hf 5d": 0.12, "Se 4p": 0.002}}, "ground_state": {"method": "r²SCAN", "program": "our DFT code", "energy_above_hull_meV_per_atom": 0, "magnetic_order": "none"}, "notes_on_the_results": {"notes": ["Part of Hf 5d lies far down, among the s bands, which pull its lower mark down to −10.2 eV, so that isn't given as a value.", "No value is given for the mean density of states from 0 to 0.3 eV, since the k-mesh may be too coarse for it.", "Within 1.5 eV of the Fermi level the density of states, per eV and atom and averaged over about 0.1 eV, is highest (1.27) at −1.45 eV. It stays above half of that from −1.68 to −1.07 eV. Within 1.5 eV of the Fermi level it is lowest (0.049) at −0.05 eV."]}, "run_times": {"this_property": ["Our DFT code, r²SCAN single point with density of states (2 atoms, 1,440 k-points, 8,712-point k-mesh for the density of states): 20 s on 4 vCPUs (AMD EPYC)."]}}